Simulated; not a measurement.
{"formula": "Sr3Fe2TeO9", "space_group": "P-3m1", "property": "effective masses", "method": {"name": "r²SCAN+U without spin–orbit coupling or phonons, as the bare bands' conductivity masses, averaged over each edge's carriers at 300 K", "program": "The DFT code and BoltzTraP2 26.3.1", "known_error": "We have no test on magnets, whose masses depend strongly on the functional and the U."}, "notes": ["A carrier's mass is the harmonic mean over directions.", "The distance to the next band is the least at one k-point, among the states within 0.1 eV of the edge.", "The moments are held in their order, which a real crystal may have lost at 300 K. Another order, even of nearly the same energy, can halve or double a heavy mass.", "These masses can depend strongly on the U, and with the same U two codes differed by a quarter in one of our tests. Real carriers in such a crystal may hop as small polarons, which are left out.", "The remaining notes are on the crystal's structure and ground state.", "In our tests on oxides, the gap in r²SCAN with a U missed measured ones by 0.5 eV on average, and was about as often too wide as too narrow.", "r²SCAN+U can choose the wrong magnetic order, or give one to a crystal that really has none."], "caution": "Some of these results are doubtful; see the notes after them.", "values": {"electron_mass_mₑ": 2.8, "electron_masses_by_direction_mₑ": {"in the ab plane": 2.1, "along c": 8.1}, "electron_density_of_states_mass_mₑ": 3.1, "effective_density_of_conduction_states_at_300_K_per_cm3": 1.4e+20, "conduction_bottom_at": "A", "distance_to_the_next_conduction_band_of_its_spin_eV": 0.12, "hole_mass_mₑ": 2.6, "hole_masses_by_direction_mₑ": {"in the ab plane": 2.0, "along c": 6.4}, "hole_density_of_states_mass_mₑ": 7.0, "effective_density_of_valence_states_at_300_K_per_cm3": 4.7e+20, "valence_top_at": "A", "distance_to_the_next_valence_band_of_its_spin_eV": 0.0}, "structure": {"cell": {"a": 5.584, "c": 6.874}, "sites": [["Sr", "1a", 0, 0, 0], ["Sr", "2d", "1/3", "2/3", 0.3217], ["Fe", "2d", "1/3", "2/3", 0.8499], ["Te", "1b", 0, 0, 0.5], ["O", "3e", 0.5, 0, 0], ["O", "6i", 0.1622, 0.8378, 0.6605]], "relaxed_in": "r²SCAN+U (U = 2.5 eV on Fe)", "starting_structure": "a calculated one from the Materials Project"}, "ground_state": {"method": "r²SCAN+U", "program": "dft", "energy_above_hull_meV_per_atom": 0, "magnetic_order": "antiferromagnetic"}, "notes_on_the_results": {"notes": ["HSE06 puts the valence top at Γ, so the holes' masses may differ from these."]}, "run_times": {"this_property": ["r²SCAN+U single point with band energies, 6 runs (15 atoms, 288 k-points, spin-polarised): from 22 s (bands at 38 k-points) to 73 s (bands at 320 k-points) on 16 vCPUs (AMD EPYC), summing to 5.1 min.", "BoltzTraP2, band interpolation and Boltzmann transport (15 atoms, 18 bands, 545 irreducible k-points): 27 s on 4 vCPUs (AMD EPYC).", "Together these used 83 vCPU-minutes."]}}